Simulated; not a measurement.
{"formula": "RbBi2Br7", "space_group": "P-1", "property": "spin–orbit splittings at the band edges", "method": {"name": "r²SCAN with spin–orbit coupling", "program": "dft", "known_error": "In our tests on 11 semiconductors with no atom heavier than tellurium, r²SCAN's split-off energies were typically 5% under the measured ones (in Carrier and Wei, arXiv:cond-mat/0403409), while its gaps are usually too narrow, and its spin splittings have had only one test against measurement (Sakano et al., arXiv:1205.3005)."}, "notes": ["The bands, and so the gap, were made self-consistent with spin–orbit coupling, with no atom moved.", "The crystal has an inversion, which with time reversal keeps every level twofold, so no band's spins are split.", "Coordinates of k are in the reciprocal axes of the conventional cell.", "The remaining notes are on the crystal's structure and ground state.", "Without spin–orbit coupling, the gap in r²SCAN+rVV10 of a compound of Pb, Bi or Po can be far wider than the real one, as it is in PbTe and Bi₂Te₃.", "With spin–orbit coupling a gap in r²SCAN+rVV10 is usually too narrow, so it needn't be nearer the real one than the gap without."], "values": {"r²SCAN_gap_without_the_coupling_eV": 3.21, "r²SCAN_gap_with_the_coupling_eV": 2.42, "valence_top_at": "zone-boundary point k = (0, 0.5, 0.5)", "conduction_bottom_at": "near k = (0.21, 0.25, −0.21)", "valence_spin_splitting_meV": 0, "valence_spin_splitting_coefficient_α_eV_Å": 0, "conduction_spin_splitting_meV": 0, "conduction_spin_splitting_coefficient_α_eV_Å": 0}, "structure": {"cell": {"a": 7.459, "b": 9.521, "c": 10.451, "alpha": 75.66, "beta": 84.46, "gamma": 76.63}, "sites": [["Rb", "2i", 0.1072, 0.1397, 0.1963], ["Bi", "2i", 0.1897, 0.292, 0.5663], ["Bi", "2i", 0.3715, 0.643, 0.1224], ["Br", "2i", -0.0057, 0.7809, 0.1599], ["Br", "2i", 0.135, 0.6244, 0.5713], ["Br", "2i", 0.2263, 0.0092, 0.5561], ["Br", "2i", 0.2481, 0.4881, 0.947], ["Br", "2i", 0.382, 0.876, 0.9208], ["Br", "2i", 0.3872, 0.3417, 0.328], ["Br", "2i", 0.4541, 0.7987, 0.2986]], "relaxed_in": "r²SCAN+rVV10", "starting_structure": "a calculated one from the Materials Project"}, "ground_state": {"method": "r²SCAN+rVV10", "program": "dft", "energy_above_hull_meV_per_atom": 6, "magnetic_order": "none"}, "notes_on_the_results": {"notes": ["Without the coupling, the conduction edge at Γ has three levels within 293 meV. With it, the second pair of levels there lies 244 meV higher than the first, and the third 498 meV higher. The closest fit to one threefold level has a split-off energy of 304 meV. That doesn't count as a value, since the fit misses one of the levels by 67 meV.", "Without the coupling, the valence edge isn't a threefold level that lies clear of the other bands, so it gets no split-off energy."]}, "run_times": {"this_property": ["r²SCAN single point (20 atoms, 18 k-points): 23 s on 4 vCPUs (AMD EPYC).", "r²SCAN single point (20 atoms, 60 k-points): 19 s on 16 vCPUs (AMD EPYC).", "r²SCAN single point with band energies, 3 runs (20 atoms, 18 k-points): from 9 s (bands at 15 k-points) to 23 s (bands at 65 k-points) on 16 vCPUs (AMD EPYC), summing to 51 s.", "r²SCAN+SOC single point with band energies (20 atoms, 18 k-points, with a search for the band edges over many further k-points): 27 s on 16 vCPUs (AMD EPYC).", "Together these used 27 vCPU-minutes."]}}